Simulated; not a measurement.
{"formula": "Ag2NiVS4", "space_group": "P-42m", "property": "electric field gradients and quadrupole couplings", "method": {"name": "r²SCAN", "program": "our DFT code", "known_error": "In our tests on 74 crystals, none a known magnet or with a U, 83 quadrupole couplings lay typically 10% from the measured ones, but small ones can be far off, and in four salts with nearly degenerate d orbitals Fe's Mössbauer splittings were mostly 1.6 to 3 times too large."}, "notes": ["The gradients are for atoms at rest. Vzz is the tensor's principal value of largest size. A coupling is the size of eQVzz/h, for the isotope's tabulated quadrupole moment Q (Stone, IAEA, INDC(NDS)-0833, 2021).", "The gradient at Ni is less sure than the known error says. In our repeats of gradients over 0.3 × 10²¹ V/m² that passed our other checks, our DFT code's and VASP's sizes differed by over a quarter at 17 of 48 sites of Ni and 12 of 44 of Ir, against 4% of all others.", "The remaining notes are on the crystal's structure and ground state.", "r²SCAN's large moments can open a gap in a chalcogenide or pnictide of Fe, Co or Ni that is really a metal, as FeSe is, though a real gap may also be over twice as wide.", "r²SCAN can choose the wrong magnetic order, or give one to a crystal that really has none."], "caution": "Some of these results are doubtful; see the notes after them.", "structure": {"cell": {"a": 5.912, "c": 5.423}, "sites": [["Ag", "2e", 0.5, 0, 0], ["Ni", "1b", 0.5, 0.5, 0.5], ["V", "1d", 0.5, 0.5, 0], ["S", "4n", 0.2902, 0.2902, 0.2521]], "relaxed_in": "r²SCAN", "starting_structure": "a calculated one from the Open Quantum Materials Database"}, "values": {"sites": {"Ag": {"Vzz_1e21_V_per_m2": -5.8, "asymmetry": 0.8}, "Ni": {"Vzz_1e21_V_per_m2": -14.4, "asymmetry": 0.32, "isotope": "61Ni", "quadrupole_coupling_size_MHz": 56.5, "highest_NQR_line_MHz": 28.7}, "V": {"Vzz_1e21_V_per_m2": -4.76, "asymmetry": 0.0, "Vzz_axis": "along c", "isotope": "51V", "quadrupole_coupling_size_MHz": 5.98, "highest_NQR_line_MHz": 1.28}, "S": {"Vzz_1e21_V_per_m2": -3.74, "asymmetry": 0.82, "isotope": "33S", "quadrupole_coupling_size_MHz": 6.27, "highest_NQR_line_MHz": 3.47}}}, "ground_state": {"method": "r²SCAN", "program": "our DFT code", "energy_above_hull_meV_per_atom": 26, "magnetic_order": "antiferromagnetic"}, "notes_on_the_results": {"notes": ["By Löwdin's projections, V's d orbitals hold 3.91 electrons, and dxy + dx²−y² − (dxz + dyz)/2 − dz² is −0.14, with z along the axis of Vzz. These counts move charge from anions to cations, so they compare only between sites with like neighbours, and to about 0.03 electron. A positive imbalance makes Vzz more positive, but uneven p orbitals, which aren't counted, often outweigh it.", "The gradients are those of the magnetic state, whose order, uneven filling of the orbitals or slight distortion can give a site a gradient or an asymmetry that the structure's symmetry forbids. Where it makes a site's atoms differ, the largest is given. Vzz runs from −4.76 to −2.91 at V and from −3.74 to −2.63 at S. An NQR line leaves out the hyperfine field of that order, which would split it.", "Where the asymmetry is near 1, Vzz's sign and axis say little.", "The remaining notes are on the crystal's structure and ground state.", "In its magnetic order, a distortion shifts atoms by up to 0.05 Å, which is averaged out in the structure that is given."]}, "run_times": {"this_property": ["Our DFT code, r²SCAN single point with electric field gradients (32 atoms, 64 k-points, spin-polarised): 85 s on 16 vCPUs (AMD EPYC).", "Our DFT code, r²SCAN single point (32 atoms, 64 k-points, spin-polarised): 89 s on 16 vCPUs (AMD EPYC).", "Together these used 46 vCPU-minutes."]}}